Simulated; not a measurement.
{"formula": "SrFeSn(PO4)3", "space_group": "R-3", "property": "electronic permittivity and Born charges", "method": {"name": "HSE06 perturbation theory, with the ions held, on the structure from r²SCAN+U (U = 2.5 eV on Fe), in its magnetic order", "program": "dft", "known_error": "In our tests of HSE06 on 15 magnetic insulators, beside four in which it gave no value or didn't finish, the electronic permittivity was typically 6% from the measured one, and no crystal's mean error was much over 10%, except in two compounds of Eu, whose values were 20 and 51% too high."}, "notes": ["The indices and the reflectance, at normal incidence, hold well below the gap and above the vibrations, and the polarisability is by Clausius and Mossotti's relation. A single permittivity is a mean over directions, and the single index and the reflectance follow from the mean electronic permittivity. The principal indices are listed lowest first, and the birefringence is their spread.", "Tensors have x along a and y in the plane of a and b, and a Born tensor is that of the atom at its site's listed position, with a row for each direction of the field. An element's sites are numbered in the structure's order.", "The structure's stability wasn't tested in HSE06.", "The values leave out spin–orbit coupling.", "The remaining notes are on the crystal's structure and ground state.", "In our tests on oxides, the gap in r²SCAN with a U missed measured ones by 0.5 eV on average, and was about as often too wide as too narrow.", "r²SCAN+U can choose the wrong magnetic order, or give one to a crystal that really has none."], "caution": "The crystal's structure or ground state is in some doubt; see the notes after the results.", "structure": {"cell": {"a": 8.45, "c": 22.947}, "sites": [["Sr", "3a", 0, 0, 0], ["Sr", "3b", 0, 0, 0.5], ["Fe", "6c", 0, 0, 0.1513], ["Sn", "6c", 0, 0, 0.3516], ["P", "18f", 0.0024, 0.292, 0.7513], ["O", "18f", 0.0134, 0.2108, 0.6924], ["O", "18f", 0.0203, 0.829, 0.5885], ["O", "18f", 0.062, 0.8417, 0.1981], ["O", "18f", 0.0618, 0.8566, 0.9071]], "relaxed_in": "r²SCAN+U (U = 2.5 eV on Fe)", "starting_structure": "a calculated one from the Open Quantum Materials Database"}, "values": {"electronic_permittivity": 2.87, "refractive_index": 1.7, "principal_refractive_indices": [1.687, 1.687, 1.711], "birefringence": 0.023, "reflectance_below_the_gap": 0.067, "electronic_polarisability_Å3_per_formula_unit": 21.7, "electronic_permittivity_tensor": [[2.85, 0, 0], [0, 2.85, 0], [0, 0, 2.93]], "born_charges_e": [{"site": "Sr1", "mean": 2.6, "tensor": [[2.3, 0, 0], [0, 2.3, 0], [0, 0, 3.19]]}, {"site": "Sr2", "mean": 2.6, "tensor": [[2.41, 0.09, 0], [-0.09, 2.41, 0], [0, 0, 2.98]]}, {"site": "Fe", "mean": 3.95, "tensor": [[3.89, 0.33, 0], [-0.33, 3.89, 0], [0, 0, 4.08]]}, {"site": "Sn", "mean": 4.5, "tensor": [[4.36, 0.21, 0], [-0.21, 4.36, 0], [0, 0, 4.77]]}, {"site": "P", "mean": 3.9, "tensor": [[3.81, -0.42, 0.1], [0.34, 4.13, 0.07], [0.45, -0.01, 3.75]]}, {"site": "O1", "mean": -1.85, "tensor": [[-1.33, 0.4, 0.52], [0.38, -1.85, -0.89], [0.43, -0.75, -2.38]]}, {"site": "O2", "mean": -1.96, "tensor": [[-1.34, 0.65, 0.17], [0.6, -2.88, -0.37], [0.21, -0.51, -1.64]]}, {"site": "O3", "mean": -1.84, "tensor": [[-1.42, 0.54, -0.48], [0.39, -2.05, 0.99], [-0.36, 0.93, -2.05]]}, {"site": "O4", "mean": -1.93, "tensor": [[-1.73, 1.01, -0.29], [0.85, -2.4, 0.37], [-0.32, 0.53, -1.66]]}]}, "ground_state": {"method": "r²SCAN+U", "program": "dft", "energy_above_hull_meV_per_atom": 6, "magnetic_order": "antiferromagnetic"}, "notes_on_the_results": {"notes": ["The remaining notes are on the crystal's structure and ground state.", "Started from a learned potential's guess instead, DFT relaxes the crystal into another form, with space group R-3 and 13.02 Å³ per atom, which is 3 meV per atom lower."]}, "run_times": {"this_property": ["HSE06 single point (36 atoms, 9 k-points, spin-polarised): 49 s on 16 vCPUs (AMD EPYC).", "HSE06 DFPT permittivity and Born charges with their ground state (36 atoms, 9 k-points, further k-points of its own for the field's response, spin-polarised): 5.0 min on 32 vCPUs (AMD EPYC).", "Together these used 2.9 vCPU-hours."]}}